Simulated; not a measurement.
{"formula": "NaBi3O2(PO4)2", "space_group": "P1", "property": "electric field gradients and quadrupole couplings", "method": {"name": "r²SCAN", "program": "dft", "known_error": "In our tests on 74 crystals, 83 quadrupole couplings of various elements lay typically 10% from the measured ones, and within 25% four times in five, though small ones can be far off."}, "notes": ["The gradients are for atoms at rest. Vzz is the tensor's principal value of largest size. A coupling is the size of eQVzz/h, for the isotope's tabulated quadrupole moment Q (Stone, IAEA, INDC(NDS)-0833, 2021, and for Bi arXiv:2503.19488). A site's number counts its element's sites in the structure's order. The gradients are calculated with harder PAW data than usual, which can change the gradients at elements other than Bi by about a tenth.", "Spin–orbit coupling is left out, which can move the gradients at and beside Bi. In our tests it moved some heavy elements' by next to nothing, and Bi's in Bi₂Se₃ by over half.", "The remaining notes are on the crystal's structure and ground state.", "With spin–orbit coupling a gap in r²SCAN is usually too narrow, so it needn't be nearer the real one than the gap without."], "caution": "Some of these results are doubtful; see the notes after them.", "structure": {"cell": {"a": 5.614, "b": 6.704, "c": 6.942, "alpha": 107.2, "beta": 109.1, "gamma": 99.65}, "sites": [["Na", "1a", 0, 0, 0], ["Bi", "1a", 0.2211, 0.5581, 0.1049], ["Bi", "1a", 0.4517, 0.169, 0.7579], ["Bi", "1a", 0.7856, 0.3788, 0.3477], ["P", "1a", 0.4348, 0.6313, 0.6914], ["P", "1a", 0.8289, 0.9445, 0.4355], ["O", "1a", 0.0101, 0.9706, 0.6672], ["O", "1a", 0.2551, 0.4897, 0.7622], ["O", "1a", 0.254, 0.6014, 0.4545], ["O", "1a", 0.38, 0.2877, 0.0816], ["O", "1a", 0.5253, 0.8731, 0.8441], ["O", "1a", 0.5995, 0.0434, 0.4365], ["O", "1a", 0.6682, 0.5423, 0.6961], ["O", "1a", 0.7056, 0.6961, 0.2893], ["O", "1a", 0.8582, 0.3187, 0.0417], ["O", "1a", 0.9897, 0.0622, 0.3383]], "relaxed_in": "r²SCAN", "starting_structure": "a guess, made by putting other elements into another crystal's structure, and relaxing or resizing it with learned potentials"}, "values": {"sites": {"Na": {"Vzz_1e21_V_per_m2": -1.56, "asymmetry": 0.85, "isotope": "23Na", "quadrupole_coupling_size_MHz": 3.91, "highest_NQR_line_MHz": 2.18}, "Bi1": {"Vzz_1e21_V_per_m2": -62.5, "asymmetry": 0.76, "Vzz_axis": "at 18° to its shortest bond (to O)", "isotope": "209Bi", "quadrupole_coupling_size_MHz": 637, "highest_NQR_line_MHz": 101}, "Bi2": {"Vzz_1e21_V_per_m2": 18.3, "asymmetry": 0.95, "Vzz_axis": "at 90° to its shortest bond (to O)", "isotope": "209Bi", "quadrupole_coupling_size_MHz": 187, "highest_NQR_line_MHz": 28.8}, "Bi3": {"Vzz_1e21_V_per_m2": -38.4, "asymmetry": 0.79, "Vzz_axis": "at 30° to its shortest bond (to O)", "isotope": "209Bi", "quadrupole_coupling_size_MHz": 392, "highest_NQR_line_MHz": 61.8}, "P1": {"Vzz_1e21_V_per_m2": -2.33, "asymmetry": 0.77}, "P2": {"Vzz_1e21_V_per_m2": 1.41, "asymmetry": 0.39}, "O1": {"Vzz_1e21_V_per_m2": 7.71, "asymmetry": 0.43, "isotope": "17O", "quadrupole_coupling_size_MHz": 4.77, "highest_NQR_line_MHz": 1.38}, "O2": {"Vzz_1e21_V_per_m2": 8.25, "asymmetry": 0.11, "isotope": "17O", "quadrupole_coupling_size_MHz": 5.11, "highest_NQR_line_MHz": 1.53}, "O3": {"Vzz_1e21_V_per_m2": 9.12, "asymmetry": 0.47, "isotope": "17O", "quadrupole_coupling_size_MHz": 5.65, "highest_NQR_line_MHz": 1.63}, "O4": {"Vzz_1e21_V_per_m2": -7.53, "asymmetry": 0.76, "isotope": "17O", "quadrupole_coupling_size_MHz": 4.66, "highest_NQR_line_MHz": 1.28}, "O5": {"Vzz_1e21_V_per_m2": 9.08, "asymmetry": 0.36, "isotope": "17O", "quadrupole_coupling_size_MHz": 5.62, "highest_NQR_line_MHz": 1.64}, "O6": {"Vzz_1e21_V_per_m2": 7.04, "asymmetry": 0.27, "isotope": "17O", "quadrupole_coupling_size_MHz": 4.36, "highest_NQR_line_MHz": 1.29}, "O7": {"Vzz_1e21_V_per_m2": 7.34, "asymmetry": 0.12, "isotope": "17O", "quadrupole_coupling_size_MHz": 4.54, "highest_NQR_line_MHz": 1.36}, "O8": {"Vzz_1e21_V_per_m2": 7.79, "asymmetry": 0.55, "isotope": "17O", "quadrupole_coupling_size_MHz": 4.82, "highest_NQR_line_MHz": 1.37}, "O9": {"Vzz_1e21_V_per_m2": -7.59, "asymmetry": 0.27, "isotope": "17O", "quadrupole_coupling_size_MHz": 4.7, "highest_NQR_line_MHz": 1.39}, "O10": {"Vzz_1e21_V_per_m2": 7.14, "asymmetry": 0.43, "isotope": "17O", "quadrupole_coupling_size_MHz": 4.42, "highest_NQR_line_MHz": 1.28}}}, "ground_state": {"method": "r²SCAN", "program": "dft", "energy_above_hull_meV_per_atom": 0, "magnetic_order": "none"}, "notes_on_the_results": {"notes": ["By Löwdin's projections, Bi1's p orbital along the axis of Vzz holds 0.65 electrons, and the two across it 0.48 each on average; Bi2's p orbital along the axis of Vzz holds 0.46 electrons, and the two across it 0.51 each on average; Bi3's p orbital along the axis of Vzz holds 0.56 electrons, and the two across it 0.47 each on average. These counts move charge from anions to cations, so they compare only between sites with like neighbours, and to about 0.03 electron. In our tests an imbalance of under 0.2 electron followed the gradient poorly.", "Where the asymmetry is near 1, Vzz's sign and axis say little.", "The remaining notes are on the crystal's structure and ground state.", "Without spin–orbit coupling, a wide gap in r²SCAN of an oxide of Bi is typically within about 10% of the measured edge of absorption."]}, "run_times": {"this_property": ["r²SCAN single point with electric field gradients (16 atoms, 180 k-points, 800 eV cutoff): 58 s on 16 vCPUs (Intel Xeon).", "r²SCAN single point (16 atoms, 180 k-points): 28 s on 16 vCPUs (Intel Xeon).", "Together these used 23 vCPU-minutes."]}}